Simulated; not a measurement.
{"formula": "C6H4Cu2N2S2", "space_group": "Ama2", "property": "refractive index and optical absorption", "method": {"name": "r²SCAN+rVV10 by independent particles, moved to HSE06's gap, without excitons, local fields, phonons or spin–orbit coupling", "program": "dft", "known_error": "In our tests on 54 crystals with direct gaps over 1.2 eV, it missed the refractive index measured below the gap by 3% on average, while Abbe numbers were about a quarter too high, and absorption near the edge was often only half the measured."}, "notes": ["Local fields, which are strong in a molecule or a molecular ion, would lower the index most along its bonds, and can halve the birefringence.", "The onsets share the error of HSE06's gap. In our tests on 80 compounds of Cu or Ag, HSE06 missed the measured gap by 0.35 eV on average, and was usually too narrow.", "Coordinates of k are in the reciprocal axes of the conventional cell.", "The remaining notes are on the crystal's structure and ground state.", "r²SCAN+rVV10 puts Cu's and Ag's filled d levels too high, so such a compound's gap is typically 0.6 to 1.1 eV too narrow, and can close."], "values": {"refractive_index_at_long_wavelengths": 2.11, "electronic_permittivity": 4.46, "refractive_index_at_589_nm": 2.24, "refractive_index_at_589_nm_by_polarisation": {"along a": 1.95, "along b": 2.07, "along c": 2.64}, "birefringence_at_long_wavelengths": 0.563, "birefringence_at_589_nm": 0.694, "abbe_number": null, "onset_of_direct_absorption_at_1_per_μm_eV": 2.62, "onset_above_band_gap_eV": 0.13, "onset_of_direct_absorption_at_10_per_μm_eV": 3.33, "direct_absorption_at_589_nm_per_μm": 0, "efficiency_of_an_ideal_solar_cell_0.5_μm_thick_by_direct_absorption_percent": 10.0}, "structure": {"cell": {"a": 7.119, "b": 8.472, "c": 12.84}, "sites": [["Cu", "4a", 0, 0, 0], ["Cu", "4b", 0.25, 0.1374, 0.4354], ["C", "4a", 0, 0, 0.237], ["C", "4b", 0.25, 0.1219, 0.7639], ["C", "4b", 0.25, 0.1662, 0.6605], ["C", "4b", 0.25, 0.353, 0.207], ["C", "4b", 0.25, 0.4077, 0.1056], ["C", "4b", 0.25, 0.4616, 0.2884], ["N", "4a", 0, 0, 0.1456], ["N", "4b", 0.25, 0.0621, 0.5814], ["H", "4b", 0.25, 0.2115, 0.8241], ["H", "4b", 0.25, 0.2274, 0.222], ["H", "4b", 0.25, 0.2896, 0.6391], ["H", "4b", 0.25, 0.3257, 0.0405], ["S", "4a", 0, 0, 0.3645], ["S", "4b", 0.25, 0.4006, 0.4202]], "relaxed_in": "r²SCAN+rVV10", "starting_structure": "a measured one from the Crystallography Open Database"}, "ground_state": {"method": "r²SCAN+rVV10", "program": "dft", "energy_above_hull_meV_per_atom": 237, "magnetic_order": "none"}, "notes_on_the_results": {"notes": ["Every transition is moved up by 0.95 eV, which makes the least direct gap 2.49 eV, as in HSE06. That is also its band gap, to within 0.02 eV.", "The transition across r²SCAN+rVV10's least direct gap, at the zone-boundary point k = (0, 0, 1), is weak: its Kane energy 2|p|²/m is 0.06 eV, as a mean over polarisations (0.00 along a, 0.00 along b and 0.17 along c). The first transition at that point whose mean Kane energy is 1 eV or more lies 1.66 eV higher.", "Some polarisation reaches 1 per μm at 2.55 eV, and at 2.98 eV all of them do, a spread of 0.43 eV. By axis, it is first reached at 2.98 eV along a, 2.71 eV along b and 2.55 eV along c.", "Up to 9 eV, the mean ε₂, smoothed, has peaks of 4.0 at 4.5 eV, 6.8 at 6.4 eV and 2.7 at 8.1 eV.", "The mean index rises by 0.1574 from 656 to 486 nm, for an Abbe number of 7.9, which doesn't count, since the crystal absorbs at or near those wavelengths.", "Sunlight (AM1.5G) offers 6.4 mA/cm² above the band gap of 2.49 eV, of which a film 500 nm thick on a mirror, with no reflection at its front, absorbs 5.0. With only the radiative loss of a perfect absorber with that gap, a film's efficiency would be 10.0%."]}, "run_times": {"this_property": ["HSE06 single point with band energies (32 atoms, 36 k-points, bands at 5 k-points): 79 s on 16 vCPUs (AMD EPYC).", "r²SCAN+rVV10 single point with independent-particle optics, 2 runs (32 atoms, 48 k-points): 20 s (1 k-point for the optics, 44 empty bands) and 3.9 min (88 empty bands) on 16 vCPUs (AMD EPYC).", "Together these used 89 vCPU-minutes."]}}